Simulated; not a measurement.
{"formula": "LaAu6Al", "space_group": "P4/mmm", "property": "band gap", "method": {"name": "HSE06, without phonons or spin–orbit coupling", "program": "dft", "known_error": "In our tests HSE06 closed several narrow gaps, of up to 0.3 eV, and an optical one of 0.75 eV. A zero can also be false where the real crystal has a lower symmetry."}, "structure": {"cell": {"a": 4.135, "c": 9.665}, "sites": [["La", "1a", 0, 0, 0], ["Au", "2h", 0.5, 0.5, 0.1382], ["Au", "4i", 0, 0.5, 0.3388], ["Al", "1b", 0, 0, 0.5]], "relaxed_in": "r²SCAN", "starting_structure": "a calculated one from the Alexandria database"}, "values": {"band_gap_eV": 0.0, "band_gap_with_spin_orbit_eV": null}, "ground_state": {"method": "r²SCAN", "program": "dft", "energy_above_hull_meV_per_atom": 73, "band_gap_eV": 0.0, "band_gap_with_spin_orbit_eV": 0.0, "magnetic_order": "none"}, "notes_on_the_results": {"notes": ["HSE06 with spin–orbit coupling wasn't run, since so plain a metal would have no gap with it either."]}, "run_times": {"this_property": ["HSE06 single point with band energies (8 atoms, 147 k-points, bands at 7 k-points): 57 s on 16 vCPUs (Intel Xeon)."]}}